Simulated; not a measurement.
{"formula": "Nb5Ge3", "space_group": "I4/mcm", "property": "shifts of the vibrations at Γ with pressure", "method": {"name": "harmonic modes at Γ, from force constants by perturbation theory in r²SCAN, in cells with 2% less and more volume, with the shape and atoms relaxed", "program": "The DFT code, with our own scripts for the modes and their slopes", "known_error": "In our only test on a metal, Sb, the slope was nearly twice the measured one, while in 14 insulators without moments, half of 62 measured slopes, all under 10 cm⁻¹ per GPa, were met within 0.4."}, "notes": ["A Grüneisen parameter is −d ln ν/d ln V, and a slope is that times the frequency over the bulk modulus, both at zero pressure and 0 K.", "In our tests, two codes' Grüneisen parameters differed by up to 0.15 for lines above 170 cm⁻¹, and mostly by up to 0.4 for those from 90 to 150, and none under 90 was compared. For a line near 90 cm⁻¹ that pressure softens fast, they were −5.9 and −4.4.", "The k-points can move a metal's low modes far: in our tests a denser mesh raised one by half in one metal, and made a large imaginary one real in another."], "caution": "Some of these results are doubtful; see the notes after them.", "values": {"highest_mode_slope_cm-1_per_GPa": 2.6, "highest_mode_gruneisen_parameter": 1.58, "least_gruneisen_parameter_of_modes_from_50_cm-1": 1.2, "modes": [{"frequency_cm-1": 116, "symmetry": "B1u", "allowed_in": "neither Raman nor infrared", "gruneisen_parameter": 2.2, "slope_cm-1_per_GPa": 1.4, "kinetic_energy_and_motion": "Nb 65%, Ge 35%"}, {"frequency_cm-1": 125, "symmetry": "Eu", "allowed_in": "infrared", "gruneisen_parameter": 1.4, "slope_cm-1_per_GPa": 0.9, "kinetic_energy_and_motion": "Nb 61%, Ge 39%"}, {"frequency_cm-1": 125, "symmetry": "Eg", "allowed_in": "Raman", "gruneisen_parameter": 1.2, "slope_cm-1_per_GPa": 0.8, "kinetic_energy_and_motion": "Nb 69%, Ge 31%"}, {"frequency_cm-1": 132, "symmetry": "Eu", "allowed_in": "infrared", "gruneisen_parameter": 2.0, "slope_cm-1_per_GPa": 1.4, "kinetic_energy_and_motion": "Nb 71%, Ge 29%"}, {"frequency_cm-1": 132, "symmetry": "A2g", "allowed_in": "neither Raman nor infrared", "gruneisen_parameter": 1.2, "slope_cm-1_per_GPa": 0.8, "kinetic_energy_and_motion": "Ge 65%, Nb 35%"}, {"frequency_cm-1": 138, "symmetry": "A1u", "allowed_in": "neither Raman nor infrared", "gruneisen_parameter": 1.7, "slope_cm-1_per_GPa": 1.2, "kinetic_energy_and_motion": "Nb 100%"}, {"frequency_cm-1": 144, "symmetry": "A2u", "allowed_in": "infrared", "gruneisen_parameter": 2.1, "slope_cm-1_per_GPa": 1.6, "kinetic_energy_and_motion": "Nb 88%"}, {"frequency_cm-1": 152, "symmetry": "Eg", "allowed_in": "Raman", "gruneisen_parameter": 2.0, "slope_cm-1_per_GPa": 1.6, "kinetic_energy_and_motion": "Nb 77%, Ge 23%"}, {"frequency_cm-1": 157, "symmetry": "A1g", "allowed_in": "Raman", "gruneisen_parameter": 2.1, "slope_cm-1_per_GPa": 1.7, "kinetic_energy_and_motion": "Nb 83%, Ge 17%"}, {"frequency_cm-1": 163, "symmetry": "B2u", "allowed_in": "neither Raman nor infrared", "gruneisen_parameter": 2.2, "slope_cm-1_per_GPa": 1.8, "kinetic_energy_and_motion": "Nb 100%"}, {"frequency_cm-1": 166, "symmetry": "A2u", "allowed_in": "infrared", "gruneisen_parameter": 1.7, "slope_cm-1_per_GPa": 1.5, "kinetic_energy_and_motion": "Ge 51%, Nb 49%"}, {"frequency_cm-1": 166, "symmetry": "B1u", "allowed_in": "neither Raman nor infrared", "gruneisen_parameter": 2.2, "slope_cm-1_per_GPa": 1.9, "kinetic_energy_and_motion": "Nb 91%"}, {"frequency_cm-1": 170, "symmetry": "B2g", "allowed_in": "Raman", "gruneisen_parameter": 1.43, "slope_cm-1_per_GPa": 1.3, "kinetic_energy_and_motion": "Nb 87%"}, {"frequency_cm-1": 179, "symmetry": "A1u", "allowed_in": "neither Raman nor infrared", "gruneisen_parameter": 2.28, "slope_cm-1_per_GPa": 2.1, "kinetic_energy_and_motion": "Nb 100%"}, {"frequency_cm-1": 181, "symmetry": "B1g", "allowed_in": "Raman", "gruneisen_parameter": 1.69, "slope_cm-1_per_GPa": 1.6, "kinetic_energy_and_motion": "Nb 85%"}, {"frequency_cm-1": 188, "symmetry": "Eg", "allowed_in": "Raman", "gruneisen_parameter": 1.87, "slope_cm-1_per_GPa": 1.8, "kinetic_energy_and_motion": "Nb 62%, Ge 38%"}, {"frequency_cm-1": 192, "symmetry": "A2u", "allowed_in": "infrared", "gruneisen_parameter": 1.95, "slope_cm-1_per_GPa": 1.9, "kinetic_energy_and_motion": "Nb 56%, Ge 44%; stretches Nb–Ge"}, {"frequency_cm-1": 197, "symmetry": "B2g", "allowed_in": "Raman", "gruneisen_parameter": 2.34, "slope_cm-1_per_GPa": 2.4, "kinetic_energy_and_motion": "Nb 95%"}, {"frequency_cm-1": 204, "symmetry": "Eu", "allowed_in": "infrared", "gruneisen_parameter": 1.55, "slope_cm-1_per_GPa": 1.6, "kinetic_energy_and_motion": "Nb 66%, Ge 34%"}, {"frequency_cm-1": 210, "symmetry": "A1g", "allowed_in": "Raman", "gruneisen_parameter": 2.29, "slope_cm-1_per_GPa": 2.5, "kinetic_energy_and_motion": "Nb 96%"}, {"frequency_cm-1": 212, "symmetry": "A2g", "allowed_in": "neither Raman nor infrared", "gruneisen_parameter": 1.61, "slope_cm-1_per_GPa": 1.8, "kinetic_energy_and_motion": "Ge 63%, Nb 37%; stretches Nb–Ge"}, {"frequency_cm-1": 215, "symmetry": "Eu", "allowed_in": "infrared", "gruneisen_parameter": 1.43, "slope_cm-1_per_GPa": 1.6, "kinetic_energy_and_motion": "Nb 88%"}, {"frequency_cm-1": 233, "symmetry": "Eg", "allowed_in": "Raman", "gruneisen_parameter": 1.68, "slope_cm-1_per_GPa": 2.0, "kinetic_energy_and_motion": "Ge 64%, Nb 36%; stretches Nb–Ge"}, {"frequency_cm-1": 238, "symmetry": "Eu", "allowed_in": "infrared", "gruneisen_parameter": 1.99, "slope_cm-1_per_GPa": 2.5, "kinetic_energy_and_motion": "Ge 69%, Nb 31%; stretches Nb–Ge"}, {"frequency_cm-1": 246, "symmetry": "B1g", "allowed_in": "Raman", "gruneisen_parameter": 1.55, "slope_cm-1_per_GPa": 2.0, "kinetic_energy_and_motion": "Ge 85%; stretches Nb–Ge"}, {"frequency_cm-1": 249, "symmetry": "Eg", "allowed_in": "Raman", "gruneisen_parameter": 2.02, "slope_cm-1_per_GPa": 2.6, "kinetic_energy_and_motion": "Nb 55%, Ge 45%; stretches Nb–Ge"}, {"frequency_cm-1": 265, "symmetry": "A2g", "allowed_in": "neither Raman nor infrared", "gruneisen_parameter": 1.56, "slope_cm-1_per_GPa": 2.1, "kinetic_energy_and_motion": "Ge 72%, Nb 28%; stretches Nb–Ge"}, {"frequency_cm-1": 267, "symmetry": "B1u", "allowed_in": "neither Raman nor infrared", "gruneisen_parameter": 1.75, "slope_cm-1_per_GPa": 2.4, "kinetic_energy_and_motion": "Ge 56%, Nb 44%; stretches Nb–Ge"}, {"frequency_cm-1": 268, "symmetry": "A2u", "allowed_in": "infrared", "gruneisen_parameter": 1.6, "slope_cm-1_per_GPa": 2.2, "kinetic_energy_and_motion": "Ge 61%, Nb 39%; stretches Nb–Ge"}, {"frequency_cm-1": 272, "symmetry": "Eu", "allowed_in": "infrared", "gruneisen_parameter": 1.57, "slope_cm-1_per_GPa": 2.2, "kinetic_energy_and_motion": "Nb 70%, Ge 30%; stretches Nb–Ge"}, {"frequency_cm-1": 288, "symmetry": "A1g", "allowed_in": "Raman", "gruneisen_parameter": 1.69, "slope_cm-1_per_GPa": 2.5, "kinetic_energy_and_motion": "Ge 79%, Nb 21%; stretches Nb–Ge"}, {"frequency_cm-1": 293, "symmetry": "B2g", "allowed_in": "Raman", "gruneisen_parameter": 1.66, "slope_cm-1_per_GPa": 2.5, "kinetic_energy_and_motion": "Ge 82%, Nb 18%; stretches Nb–Ge"}, {"frequency_cm-1": 320, "symmetry": "Eu", "allowed_in": "infrared", "gruneisen_parameter": 1.58, "slope_cm-1_per_GPa": 2.6, "kinetic_energy_and_motion": "Ge 54%, Nb 46%; stretches Nb–Ge"}], "bulk_modulus_GPa": 193, "percent_change_of_axes_for_1_percent_of_volume": {"a": 0.32, "c": 0.37}}, "structure": {"cell": {"a": 6.685, "c": 12.029}, "sites": [["Nb", "4c", 0, 0, 0], ["Nb", "16l", 0.1633, 0.6633, 0.1521], ["Ge", "4a", 0, 0, 0.25], ["Ge", "8h", 0.3656, 0.8656, 0]], "relaxed_in": "r²SCAN", "starting_structure": "a calculated one from the Materials Project"}, "ground_state": {"method": "r²SCAN", "program": "dft", "energy_above_hull_meV_per_atom": 0, "magnetic_order": "none"}, "notes_on_the_results": {"notes": ["If it's really a metal, free electrons largely hide the infrared lines.", "A separate calculation of its harmonic spectrum, by frozen waves, found no imaginary mode at its own wavevectors."]}, "run_times": {"this_property": ["r²SCAN relaxation in a fixed cell, 5 runs (16 atoms, 392 k-points): from 17 s (2 steps) to 30 s (4 steps) on 16 vCPUs (AMD EPYC), summing to 2.0 min.", "r²SCAN DFPT Γ-point phonons with their ground state, 3 runs (16 atoms, 392 k-points): 26 to 30 min each on 16 vCPUs (AMD EPYC), summing to 86 min.", "Together these used 24 vCPU-hours."]}}